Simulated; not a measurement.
{"formula": "FeOCl", "space_group": "Pmmn", "property": "the elastic constants, and the bulk, shear and Young's moduli, in a hybrid", "method": {"name": "small strains in a hybrid, starting from the crystal as relaxed in r²SCANh", "program": "dft", "run_in": "r²SCANh", "as_run": ["The DFT code strained the relaxed crystal in r²SCANh. Its stresses aren't corrected for its coarse k-mesh, since r²SCAN may not hold this insulator's state."], "by_quantity": ["bulk modulus: r²SCANh, Hill's mean"], "in_general": "The crystal is strained slightly along each independent direction, in the hybrid that relaxed it and its own magnetic order. Each cell's atoms are relaxed on a coarse k-mesh, and r²SCAN's change of stress on a fine one corrects for that, except in a magnetic or correlated insulator, or where a strain nearly closes r²SCAN's gap. The moduli are Hill's means at 0 K. The DFT code relaxes the crystal and each strained cell's atoms, and gives the stresses. Our own scripts combine them and fit the constants."}, "notes": ["The DFT code strained the relaxed crystal in r²SCANh. Its stresses aren't corrected for its coarse k-mesh, since r²SCAN may not hold this insulator's state."], "caution": "Some of these results are doubtful; see the notes after them.", "structure": {"origin_choice": 2, "cell": {"a": 3.311, "b": 3.755, "c": 8.177}, "sites": [["Fe", "2a", 0.25, 0.25, 0.1105], ["O", "2b", 0.25, 0.75, 0.0452], ["Cl", "2b", 0.25, 0.75, 0.6817]], "relaxed_in": "r²SCANh", "starting_structure": "a measured one from the Crystallography Open Database"}, "values": {"bulk_modulus_in_GPa": 32, "shear_modulus_in_GPa": 21, "Young's_modulus_in_GPa": 52}, "notes_on_the_results": {"notes": ["Elastic constants in GPa (atoms relaxed under strains of about 1%, x along a and y in the plane of a and b, averaged over magnetic domains): C₁₁ = 154, C₁₂ = 53.4, C₁₃ = 6.4, C₂₂ = 146, C₂₃ = 5.4, C₃₃ = 15.4, C₄₄ = 5.9, C₅₅ = 6.9, C₆₆ = 58.4.", "A polycrystal, by Hill's mean: bulk modulus 32.1 GPa, shear modulus 21.0 GPa, Young's modulus 51.7 GPa, Poisson's ratio 0.23. The crystal is so anisotropic that the mean is only a rough guide, since Reuss's and Voigt's bounds put the bulk modulus between 14.6 and 49.6 GPa and the shear modulus between 11.1 and 30.9 GPa."]}, "run_times": {"this_calculation": ["r²SCANh relaxation in a fixed cell for the elastic constants, 9 runs (12 atoms, 32 k-points, spin-polarised): from 2.6 min (1 step) to 10 min (6 steps) on 16 vCPUs, summing to 57 min."]}}